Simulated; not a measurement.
{"formula": "NbFeOsAl", "space_group": "F-43m", "property": "Bader charges", "method": {"name": "r²SCAN, with Bader's analysis of the density", "program": "our DFT code", "known_error": "In our tests on over 100 crystals, our DFT code's and VASP's mean charges of an element differed by 0.01 e in the median, and by about 0.3 e at most, in perchlorates, where our DFT code's match a calculation with all the electrons."}, "notes": ["A Bader charge is not an oxidation state: in a salt it's usually smaller, and in an alloy it also counts how the atoms share the space.", "Our own script averages the atoms' charges, and gives any maximum of the density on a bond between two like atoms of a non-metal or metalloid to those atoms.", "The values leave out spin–orbit coupling.", "The remaining notes are on the crystal's structure and ground state.", "r²SCAN puts the magnetic metals Cr, Fe and Co too low in energy beside many of their compounds, so one that has been made can seem unstable, most of all where that element is among its competing phases.", "In an intermetallic compound, boride, carbide or silicide of a transition metal, the gap in r²SCAN can be too wide as well as too narrow."], "structure": {"cell": {"a": 6.063}, "sites": [["Nb", "4a", 0, 0, 0], ["Fe", "4c", 0.25, 0.25, 0.25], ["Os", "4d", 0.75, 0.75, 0.75], ["Al", "4b", 0.5, 0.5, 0.5]], "relaxed_in": "r²SCAN", "starting_structure": "a calculated one from the Open Quantum Materials Database"}, "values": {"mean_charges_e": {"Nb": 1.29, "Fe": -0.57, "Os": -2.69, "Al": 1.97}, "mean_basin_volumes_Å3": {"Nb": 12.1, "Fe": 13.7, "Os": 24.4, "Al": 5.4}}, "ground_state": {"method": "r²SCAN", "program": "our DFT code", "energy_above_hull_meV_per_atom": 14, "magnetic_order": "none"}, "run_times": {"this_property": ["Our DFT code, r²SCAN single point with Bader charges (4 atoms, 9×9×9 k-mesh): 6 s on 4 vCPUs (AMD EPYC)."]}}